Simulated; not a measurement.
{"formula": "BaPt2P3", "space_group": "P2_1/c", "property": "point defect", "of": {"defect": "Se on P's site", "site": ["P", "4e", 0.0693, 0.1207, 0.5699]}, "method": {"name": "r²SCAN supercell at one k-point, searched from several starting structures in PBEsol, corrected for its size, and set against HSE06's band edges", "program": "VASP 6.6.1, with our DFT code for the band edges and the permittivity, and pydefect 0.10.1 for the correction", "known_error": "Twenty donors' levels were 0.15 eV from measured ones on average, but the seven deeper than 0.1 eV were 0.4 off and the worst 1.4; formation energies were 0.5 eV off for Schottky and Frenkel pairs, nearly all in halides, and a like calculation of neutral oxygen vacancies was 0.8 eV off."}, "notes": ["Charges from +1 to −1 were calculated, in a supercell of 48 atoms whose images lie 10.2 Å apart. There, at one mean-value k-point, away from Γ, VASP relaxed twelve defect structures with PBEsol, and then, with r²SCAN, the best at each charge that the defect held. A relaxation stops, often at its first step in the second functional, once it is predicted to gain under 4 meV more in the first or 8 meV in the second, and that gain is counted. One that runs out of steps may have up to 50 meV left. The size correction (after Kumagai and Oba) uses a static permittivity of 20 to 36 by axis. Of three sites it is on the one that is lowest at a charge of +1, by 0.44 and 0.72 eV in PBEsol. Its other charges were started only there, and on another site its levels may differ.", "Only the nearest neighbours are listed, so longer bonds may be left out."], "caution": "Some of these results are doubtful; see the notes after them.", "values": {"host_band_gap_eV": 0.47, "stable_charges": [1, 0], "transition_levels": [{"charges": "+1/0", "above_valence_band_eV": 0.46, "below_conduction_band_eV": 0.01, "kind": "shallow donor"}], "formation_energy_with_fermi_level_at_valence_band_top_eV": {"+1": 1.08, "0": 1.54}, "formation_energy_with_fermi_level_in_mid_gap_eV": 1.31, "growth_for_these_energies": {"favours_the_defect": "most", "chemical_potentials_from_elements_at_0_K_eV": {"Se": -2.28, "P": -0.99}, "in_equilibrium_with": ["solid PtP₂ from the Materials Project", "solid BaSe from the Materials Project", "solid BaPt₃P₂ from Alexandria"]}}, "structure": {"cell": {"a": 8.365, "b": 5.802, "c": 11.7, "beta": 106.78}, "sites": [["Ba", "4e", 0.2403, 0.0861, 0.3521], ["Pt", "2a", 0, 0, 0], ["Pt", "2b", 0.5, 0, 0], ["Pt", "4e", 0.3384, 0.5161, 0.1613], ["P", "4e", 0.0693, 0.1207, 0.5699], ["P", "4e", 0.2757, 0.6158, 0.5829], ["P", "4e", 0.4551, 0.1522, 0.1746]], "relaxed_in": "r²SCAN", "starting_structure": "a calculated one from the Materials Project"}, "ground_state": {"method": "r²SCAN", "program": "our DFT code", "energy_above_hull_meV_per_atom": 0, "magnetic_order": "none"}, "notes_on_the_results": {"notes": ["Aligned by the mean electrostatic potential, HSE06's valence-band top lies 0.26 eV below r²SCAN's, and its conduction-band bottom 0.04 eV above r²SCAN's, whose gap is 0.17 eV with the supercell's settings. These values leave out spin–orbit coupling, which hardly changes the ground state's gap. Unless it is said below, a deep level stays put while those edges move, so its depth changes by that edge's shift.", "The level (+1/0) is shallow: no deeper state of its electron was found by a search that began in PBEsol, and a hydrogen-like model with a calculated band mass of 0.59 free-electron masses binds it by roughly 0.01 eV.", "At a charge of +1, it has 1 P at 2.36 Å and 2 Pt at 2.45 to 2.47 Å, where P had 1 P at 2.21 Å and 2 Pt at 2.34 to 2.36 Å.", "This method can miss carriers that trap themselves on low-spin Co in its oxides, so it may miss one on Pt here, and a shallow level may in truth be deep. At a charge of −1 the extra electrons spread widely from each of the search's usual starting structures that settled in PBEsol, whose conduction band lies too low. So four distorted starting structures were relaxed again at a k-point where that band lies 0.32 eV higher. None gave a settled structure with those electrons localised in the gap. A DX centre isn't ruled out.", "With the Fermi level at the valence-band top, the formation energy is 2.36 eV at a charge of −1. By these runs that charge is never stable, and in a larger cell the defect may not keep it.", "The remaining notes are on the crystal's structure and ground state.", "In r²SCAN, a gap as narrow as this crystal's is often half the real one, or less."]}, "run_times": {"this_property": ["Our DFT code, r²SCAN single point (24 atoms, 18 k-points): 16 s on 4 vCPUs (AMD EPYC).", "Our DFT code, HSE06 single point with band energies, 3 runs (24 atoms, 36 k-points): from 7.2 min (bands at 6 k-points) to 9.8 min (bands at 14 k-points) on 32 vCPUs (AMD EPYC), summing to 27 min.", "Our DFT code, r²SCAN single point with band energies (24 atoms, 36 k-points, bands at 4 k-points): 9 s on 16 vCPUs (AMD EPYC).", "Our DFT code, r²SCAN DFPT Γ-point phonons, permittivity and Born charges with their ground state (24 atoms, 80 k-points, further k-points of its own for the field's response): 12 min on 16 vCPUs (AMD EPYC).", "pydefect, finite-size charge corrections, 12 runs: 2 to 3 s each on 4 vCPUs, summing to 26 s.", "Its runs, timed or not, include those on the perfect crystal, and any on an element, but not those behind its hull of competing phases."]}}